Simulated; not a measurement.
{"formula": "RbTl3Cl4", "space_group": "Cmmm", "property": "spin–orbit splittings at the band edges", "method": {"name": "r²SCAN with spin–orbit coupling", "program": "dft", "known_error": "In our tests on 11 semiconductors with no atom heavier than tellurium, r²SCAN's split-off energies were typically 5% under the measured ones (in Carrier and Wei, arXiv:cond-mat/0403409), while its gaps are usually too narrow, and its spin splittings have had only one test against measurement (Sakano et al., arXiv:1205.3005)."}, "notes": ["The bands, and so the gap, were made self-consistent with spin–orbit coupling, with no atom moved.", "The crystal has an inversion, which with time reversal keeps every level twofold, so no band's spins are split.", "Coordinates of k are in the reciprocal axes of the conventional cell.", "The remaining notes are on the crystal's structure and ground state.", "Without spin–orbit coupling, the gap in r²SCAN+rVV10 of a halide of Tl or Pb is typically about 10% too narrow.", "With spin–orbit coupling a gap in r²SCAN+rVV10 is usually too narrow, so it needn't be nearer the real one than the gap without."], "structure": {"cell": {"a": 9.059, "b": 12.809, "c": 4.532}, "sites": [["Rb", "2a", 0, 0, 0], ["Tl", "2b", 0.5, 0, 0], ["Tl", "4f", 0.25, 0.25, 0.5], ["Cl", "4h", 0.2524, 0, 0.5], ["Cl", "4i", 0, 0.2509, 0]], "relaxed_in": "r²SCAN+rVV10", "starting_structure": "a calculated one from the Alexandria database"}, "values": {"r²SCAN_gap_without_the_coupling_eV": 2.97, "r²SCAN_gap_with_the_coupling_eV": 2.65, "valence_top_at": "zone-boundary point k = (0, 1, 0.5)", "conduction_bottom_at": "Γ", "valence_spin_splitting_meV": 0, "valence_spin_splitting_coefficient_α_eV_Å": 0, "conduction_spin_splitting_meV": 0, "conduction_spin_splitting_coefficient_α_eV_Å": 0}, "ground_state": {"method": "r²SCAN+rVV10", "program": "dft", "energy_above_hull_meV_per_atom": 31, "magnetic_order": "none"}, "notes_on_the_results": {"notes": ["Without the coupling, neither edge is a threefold level that lies clear of the other bands, so no split-off energy is given."]}, "run_times": {"this_property": ["r²SCAN single point, 2 runs (8 atoms): 3 s (32 k-points) and 10 s (128 k-points) on 4 vCPUs.", "r²SCAN single point with band energies, 2 runs (8 atoms, 32 k-points): 9 s (bands at 17 k-points) and 12 s (bands at 63 k-points) on 4 vCPUs (Intel Xeon).", "r²SCAN+SOC single point with band energies (8 atoms, 32 k-points, with a search for the band edges over many further k-points): 10 s on 16 vCPUs (Intel Xeon).", "Together these used 4.9 vCPU-minutes."]}}